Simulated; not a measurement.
{"formula": "HfTi2Pt9", "space_group": "P4/mmm", "property": "relaxed structure and formation energy", "method": {"name": "r²SCAN", "program": "our DFT code", "known_error": "On alloys and other crystals with few anions or none in our tests, it missed measured formation enthalpies by 0.05 eV per atom and volumes by 1.5% on average. Its competing phases and elements may have used any of our builds. Put on one zero, their energies agreed within 0.13 meV per atom in nine of ten, but about one magnetic run in fifty ended in another state."}, "notes": ["A learned potential took the relaxation's first steps, and DFT finished it. No distortion of lower symmetry was looked for, except any that an order of spins or orbitals brings, so the crystal may be unstable against one.", "The values with spin–orbit coupling rest on a further run, with no atom moved. All the others leave it out. In our tests on six compounds, our DFT code and VASP differed by 0.01 eV per atom on average in the coupling's effect on the formation energy.", "The hull is built from a list of measured and predicted phases of these elements, in the same method. Most of those were relaxed by a learned potential and then loosely by DFT, which in a few left the potential's cell as it was.", "In our tests the cohesive energies of 22 transition metals missed by 0.4 eV per atom on average, and a compound carries its elements' errors in proportion.", "The states at the Fermi level are averaged over about 0.1 eV.", "A label such as Pt1 counts that element's sites, in the structure's order.", "The formation energy is relative to hcp Hf, ω-Ti (lower in r²SCAN than its usual form) and fcc Pt.", "Our list of phases has no other structure of this formula, so none was compared."], "values": {"formation_energy_eV_per_atom": -0.988, "energy_above_hull_meV_per_atom": 9, "cohesive_energy_eV_per_atom": 6.56, "band_gap_eV": 0.0, "states_at_fermi_level_per_eV_per_atom": 0.15, "unenhanced_sommerfeld_coefficient_mJ_per_K2_per_mol_of_atoms": 0.36, "density_g_per_cm3": 18.22, "volume_Å3_per_atom": 15.41, "magnetic_order": "none", "formation_energy_with_spin_orbit_eV_per_atom": -0.967, "band_gap_with_spin_orbit_eV": 0.0, "states_at_fermi_level_with_spin_orbit_per_eV_per_atom": 0.15, "dimensions_of_bonding": 3, "is_polar": false, "nearest_neighbours_Å": {"Pt–Pt": 2.77, "Ti–Pt": 2.77, "Hf–Pt": 2.79}, "neighbours": {"Hf": "12 Pt (4 at 2.79 and 8 at 2.84 Å) [cuboctahedron]", "Ti": "12 Pt (8 at 2.77 and 4 at 2.79 Å) [cuboctahedron]", "Pt1": "4 Hf at 2.79 Å and 8 Pt at 2.84 Å [cuboctahedron]", "Pt2": "4 Ti at 2.77 Å and 8 Pt (4 at 2.77 and 4 at 2.79 Å) [cuboctahedron]", "Pt3": "8 Pt at 2.77 Å and 4 Ti at 2.79 Å [cuboctahedron]", "Pt4": "8 Pt (2 at 2.77, 4 at 2.79 and 2 at 2.84 Å), 2 Ti at 2.77 Å and 2 Hf at 2.84 Å [cuboctahedron]"}, "shortest_distances_of_other_pairs_Å": {"Ti–Ti": 3.89, "Hf–Hf": 3.95, "Hf–Ti": 3.98}, "lowest_mixture_of_other_formulas": [{"formula": "TiPt3", "space_group": "P-3m1", "share_of_atoms": 0.667, "formation_energy_eV_per_atom": -0.921, "structure_is_from": "the Materials Project"}, {"formula": "HfPt3", "space_group": "P6_3/mmc", "share_of_atoms": 0.333, "formation_energy_eV_per_atom": -1.15, "structure_is_from": "the Materials Project"}], "energy_above_that_mixture_meV_per_atom": 9}, "structure": {"cell": {"a": 3.951, "c": 11.851}, "sites": [["Hf", "1a", 0, 0, 0], ["Ti", "2g", 0, 0, 0.3359], ["Pt", "1c", 0.5, 0.5, 0], ["Pt", "2e", 0, 0.5, 0.5], ["Pt", "2h", 0.5, 0.5, 0.3358], ["Pt", "4i", 0, 0.5, 0.1718]], "relaxed_in": "r²SCAN", "before_relaxation": {"source": "a calculated one from the Alexandria database", "space_group": "P4/mmm", "cell": {"a": 3.98, "c": 11.916}, "sites": [["Hf", "1a", 0, 0, 0], ["Ti", "2g", 0, 0, 0.3358], ["Pt", "1c", 0.5, 0.5, 0], ["Pt", "2e", 0, 0.5, 0.5], ["Pt", "2h", 0.5, 0.5, 0.3358], ["Pt", "4i", 0, 0.5, 0.1718]]}}, "notes_on_the_results": {"notes": ["No lower state came from starting with parallel or opposed spins.", "Its electrons could fill whole bands, but these overlap the next by at least 0.85 eV."]}, "run_times": {"relaxation_and_ground_state": ["The learned potential PET-MAD, first guess at the structure, which DFT may not use (12 atoms): 13 s on 4 vCPUs (AMD EPYC).", "Our DFT code, r²SCAN single point, 10 runs (12 atoms): from 11 s (243 k-points, light settings) to 32 s (243 k-points, spin-polarised, light settings) on 4 vCPUs, summing to 3.0 min.", "Our DFT code, r²SCAN single point, 4 runs (24 atoms, spin-polarised, light settings): from 15 s (100 k-points) to 27 s (128 k-points) on 16 vCPUs (AMD EPYC), summing to 75 s.", "Our DFT code, r²SCAN relaxation (12 atoms, 196 k-points, 4 steps): 10 s on 16 vCPUs (AMD EPYC).", "Our DFT code, r²SCAN single point with band energies (12 atoms, 256 k-points, bands at 126 k-points): 10 s on 16 vCPUs (AMD EPYC).", "Our DFT code, r²SCAN single point with density of states (12 atoms, 128 k-points, 1,024-point k-mesh for the density of states): 11 s on 16 vCPUs (AMD EPYC).", "Our DFT code, r²SCAN+SOC single point with density of states (12 atoms, 128 k-points, 1,024-point k-mesh for the density of states): 36 s on 16 vCPUs (AMD EPYC).", "Together these used 51 vCPU-minutes."]}}